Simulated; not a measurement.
{"formula": "Ta2RuAu", "space_group": "I4/mmm", "property": "Mössbauer parameters", "of": {"nucleus": "197Au"}, "method": {"name": "r²SCAN", "program": "dft", "known_error": "Those of linear gold(I) were 11 to 38% too small, and those of square-planar gold(III) up to 1.9 mm/s off, most of all where the measured one is near zero."}, "notes": ["Spin–orbit coupling is left out, which can move the gradients at and beside Ta and Au. In our tests it moved some heavy elements' by next to nothing, and Bi's in Bi₂Se₃ by over half.", "The line was fitted to shifts from −1.47 to +2.45 mm/s, so one outside that range may be further off."], "structure": {"cell": {"a": 4.035, "c": 8}, "sites": [["Ta", "4d", 0, 0.5, 0.25], ["Ru", "2a", 0, 0, 0], ["Au", "2b", 0, 0, 0.5]], "relaxed_in": "r²SCAN", "starting_structure": "a calculated one from the Alexandria database"}, "values": {"sites": {"Au": {"isomer_shift_mm_per_s": null, "quadrupole_splitting_mm_per_s": -0.21, "Vzz_1e21_V_per_m2": -2.0, "asymmetry": 0, "Vzz_axis": "along c"}}}, "ground_state": {"method": "r²SCAN", "program": "dft", "energy_above_hull_meV_per_atom": 91, "magnetic_order": "none"}, "notes_on_the_results": {"notes": ["The parameters are for atoms at rest. Velocities are for the γ ray of 77.3 keV. The splitting has the sign of eQVzz, for the ground level's tabulated quadrupole moment Q of +547 mb (Stone, IAEA, INDC(NDS)-0833, 2021).", "At Au the isomer shift comes out as +4.46 mm/s.", "By Löwdin's projections in the DFT code, Au's d orbitals hold 9.40 electrons, and dxy + dx²−y² − (dxz + dyz)/2 − dz² is +0.02, with z along the axis of Vzz. These counts move charge from anions to cations, so they compare only between sites with like neighbours, and to about 0.03 electron. A positive imbalance makes Vzz more positive, but uneven p orbitals, which aren't counted, often outweigh it.", "The isomer shift is against a source in Pt, from the density at the nucleus by a straight line that is fitted to the measured shifts of 12 sites. It misses those by nearly a fifth of their range, so the shift isn't given as a value."]}, "run_times": {"this_property": ["r²SCAN single point with electric field gradients (4 atoms, 16,000 k-points): 3.7 min on 4 vCPUs (Intel Xeon).", "r²SCAN single point with electric field gradients on a coarser k-mesh as a check (4 atoms, 6,400 k-points): 40 s on 4 vCPUs (Intel Xeon).", "r²SCAN single point (4 atoms, 3,456 k-points): 23 s on 4 vCPUs (AMD EPYC).", "Together these used 19 vCPU-minutes."]}}